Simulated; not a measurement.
{"formula": "KSrFeCmO6", "space_group": "F-43m", "property": "band gap", "method": {"name": "HSE06, without phonons or spin–orbit coupling", "program": "dft", "known_error": "We have no test on such magnets, and in our tests on four magnetic dioxides of actinides HSE06 missed the measured gap by 0.3 eV on average."}, "notes": ["The least direct gap is taken within one spin.", "HSE06 can hold up moments and open a false gap in a compound that is really a metal, as many with one d electron or a mixed valence are.", "HSE06 with spin–orbit coupling isn't set up here for magnets.", "The remaining notes are on the crystal's structure and ground state.", "Nearly all the compounds of Cm from which the hull is built are copies of like elements' compounds, so a missing competing phase is likelier than usual.", "The ground state's two gaps alone don't show whether spin–orbit coupling has inverted the bands.", "r²SCAN+U can choose the wrong magnetic order, or give one to a crystal that really has none."], "caution": "The crystal's structure or ground state is in some doubt; see the notes after the results.", "structure": {"cell": {"a": 8.088}, "sites": [["K", "4a", 0, 0, 0], ["Sr", "4b", 0.5, 0.5, 0.5], ["Fe", "4c", 0.25, 0.25, 0.25], ["Cm", "4d", 0.75, 0.75, 0.75], ["O", "24g", 0.0085, 0.25, 0.25]], "relaxed_in": "r²SCAN+U (U = 2.5 eV on Fe)", "starting_structure": "a guess, made by putting other elements into another crystal's structure, with its cell estimated from like compounds, by learned potentials and a fit to DFT's volumes"}, "values": {"band_gap_eV": 0.1, "gap_type": "indirect", "valence_top_at": "X", "conduction_bottom_at": "L", "least_direct_gap_eV": 0.69, "least_direct_gap_at": "L", "band_gap_with_spin_orbit_eV": null, "sizes_of_the_largest_moments_within_atomic_spheres_μB": {"Cm": 5.13, "Fe": 3.7, "O": 0.12}}, "ground_state": {"method": "r²SCAN+U", "program": "dft", "energy_above_hull_meV_per_atom": 78, "band_gap_eV": 0.0, "band_gap_with_spin_orbit_eV": 0.31, "magnetic_order": "ferromagnetic"}, "notes_on_the_results": {"notes": ["Both edges belong to the majority spin.", "HSE06's result is from a start with the d or f orbitals filled another way.", "From the usual start a spin shrank or turned over, and the run ended 268 meV per atom higher, with no atom moved.", "The remaining notes are on the crystal's structure and ground state.", "The Fe ions lie on a symmetry axis and, by a rough count from the net moment, may have their d level partly filled, and no run started from a Jahn–Teller distortion that alternates from ion to ion. So r²SCAN+U could have missed a gap that needs such a distortion, or an order of the orbitals or charges.", "The crystal comes out as a metal with its U, which suits insulators: a U favours moments, and an order of charges or orbitals that would open a gap can be missed."]}, "run_times": {"this_property": ["HSE06 single point with band energies, 3 runs (10 atoms, 5×5×5 k-mesh, spin-polarised): from 1.7 min (bands at 3 k-points) to 2.6 min (bands at 7 k-points) on 16 vCPUs (Intel Xeon), summing to 6.4 min.", "PBEsol+U single point, 7 runs (10 atoms, 16 k-points, spin-polarised): 4 to 8 s each on 4 vCPUs (Intel Xeon), summing to 48 s.", "PBEsol+U search for the lowest filling of the orbitals (10 atoms, 16 k-points, spin-polarised, light settings): 43 s on 4 vCPUs (Intel Xeon).", "Together these used 1.8 vCPU-hours."]}}